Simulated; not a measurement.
{"formula": "Mn4Pd5Pt", "space_group": "C2/m", "property": "orbital make-up of the electronic states", "method": {"name": "r²SCAN, with Löwdin's projections of the states", "program": "our DFT code", "known_error": "In our tests on 61 crystals, our DFT code and VASP agreed within 0.05 eV on a centre and 1 point on a share nine times in ten, but another choice of orbitals often changes a share by 10 to 60% of itself, and typically moves a centre by 0.1 eV, or by 0.3 for an early metal's d and 0.7 for a metal's p."}, "notes": ["Our DFT code projects the states on free atoms' orbitals, made orthogonal by Löwdin's method, and our own script averages over energy, so counts and shares are approximate.", "A shell's centre is the mean energy of the middle 80% of its filled states, over all its element's atoms, and its marks are the means around their 10% and 90% points. Its count includes its share of the bonds, so a formally empty shell has one too.", "Energies are from the Fermi level, and states are counted down to −12 eV. A shell may have gaps between its marks, so its centre is a mean and needn't be a level. Weight in a distant band can pull a mark far out, and the centre too.", "Densities of states are of both spins, and are converged to about 5%, except beside narrow peaks and in dips. Those at the Fermi level are averaged over about 0.1 eV, so beside a steep edge they take in its tail.", "These states are calculated without spin–orbit coupling, which would split Pt 5d.", "The remaining notes are on the crystal's structure and ground state.", "r²SCAN can give a metal moments that are too large, or that the real one lacks, and can choose the wrong order.", "r²SCAN's large moments on Mn made several metals' volumes over 5% too large in our tests."], "caution": "Some of these results are doubtful; see the notes after them.", "structure": {"cell": {"a": 14.083, "b": 4.007, "c": 5.456, "beta": 105.62}, "sites": [["Mn", "4i", 0.1983, 0, 0.6071], ["Mn", "4i", 0.4056, 0, 0.186], ["Pd", "2a", 0, 0, 0], ["Pd", "4i", 0.2045, 0, 0.1103], ["Pd", "4i", 0.3937, 0, 0.6795], ["Pt", "2c", 0, 0, 0.5]], "relaxed_in": "r²SCAN", "starting_structure": "a calculated one from the Alexandria database"}, "values": {"filled_shells": {"Mn 3d": {"electrons_per_atom": 5.4, "centre_eV": -3.19, "lower_mark_eV": -4.8, "upper_mark_eV": -1.3}, "Pd 4d": {"electrons_per_atom": 9.4, "centre_eV": -2.92, "lower_mark_eV": -4.8, "upper_mark_eV": -1.0}, "Pt 5d": {"electrons_per_atom": 9.2, "centre_eV": -3.15, "lower_mark_eV": -5.1, "upper_mark_eV": -0.9}}, "states_at_the_fermi_level_per_eV_per_atom": 0.34, "mean_states_per_eV_per_atom_in_ranges_from_the_fermi_level": {"−1.5 to 0 eV": 0.97, "−0.3 to 0 eV": 0.42, "0 to 0.3 eV": 0.28, "0 to 1.5 eV": 0.27}, "shares_at_the_fermi_level_percent": {"Pd 4d": 31, "Mn 3d": 21, "Pt 5d": 7, "the rest": 41}, "states_at_the_fermi_level_per_eV_per_atom_of_its_element": {"Mn 3d": 0.17, "Pd 4d": 0.21, "Pt 5d": 0.24}}, "ground_state": {"method": "r²SCAN", "program": "our DFT code", "energy_above_hull_meV_per_atom": 13, "magnetic_order": "antiferromagnetic"}, "notes_on_the_results": {"notes": ["Within 1.5 eV of the Fermi level the density of states, per eV and atom and averaged over about 0.1 eV, is highest (1.35) at −1.30 eV. Within 1.5 eV of the Fermi level it is lowest (0.13) at +0.85 eV.", "The rest of the states lies in shells that aren't named, such as most elements' outer s, or in no orbital, as between the atoms. At the Fermi level it is so large that the named shells are a poor description. Most metals' empty p shells aren't projected on, so their neighbours' counts and shares take in part of that weight."]}, "run_times": {"this_property": ["Our DFT code, r²SCAN single point with density of states (20 atoms, 189 k-points, 960-point k-mesh for the density of states, spin-polarised): 2.7 min on 16 vCPUs (Intel Xeon)."]}}